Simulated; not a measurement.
{"series": "F adatoms on metals' bcc (100) faces", "what_changes": "the substrate's metal", "about": "These values are gathered from the members' own records, and the series may have further members that aren't given here. A pair of members is compared in the methods that have both. The methods disagree on it if two put it in opposite orders, each by more than any stated margin, and it's otherwise too close to tell if one is within that margin. Signs are counted likewise. A percentage is null where the mean size is within the margin. Agreement between methods doesn't show that they're right.", "quantities": [{"quantity": "adsorption energy, in eV", "methods_and_checks": ["Plane-wave PAW in the DFT code. Sites and paths were searched on a learned potential that was corrected to each member's first method, and were converged in every semilocal one, while any hybrid's values are single points. An adsorption energy is from the clean slab and the free atom, and is negative where the atom binds. Against 26 measured adsorption energies of metal atoms, nearly all on metals, r²SCAN+rVV10's median error is 26% (0.53 eV; always guessing the measured median gives 15%), and it binds too strongly in 21. That misses our mark of 10%."], "members": [{"member": "Fe(100)", "note": "Its own record lists a doubt.", "RPBE": -4.677, "r²SCAN+rVV10": -5.106}, {"member": "Nb(100)", "r²SCAN+rVV10": -5.983, "PBEsol": -6.165, "RPBE": -5.546}, {"member": "Mo(100)", "note": "Its own record lists a doubt.", "PBEsol": -5.781, "r²SCAN+rVV10": -5.53, "RPBE": -5.142}, {"member": "W(100)", "note": "Its own record lists a doubt.", "r²SCAN+rVV10": -5.611, "PBEsol": -5.806, "RPBE": -5.291}], "agreement": {"margin": 0.02, "all methods": {"on_each_member's_sign": {"agree": 4, "disagree": 0}, "on_each_pair's_order": {"agree": 6, "disagree": 0}}, "r²SCAN+rVV10 against RPBE": {"on_each_member's_sign": {"agree": 4, "disagree": 0}, "on_each_pair's_order": {"agree": 6, "disagree": 0}, "mean_difference": -0.393, "mean_absolute_difference_as_percent_of_the_mean_size": 7.6, "mean_absolute_difference_in_changes_between_members_as_percent_of_their_mean_size": 14.2}, "PBEsol against RPBE": {"on_each_member's_sign": {"agree": 3, "disagree": 0}, "on_each_pair's_order": {"agree": 3, "disagree": 0}, "mean_difference": -0.591, "mean_absolute_difference_as_percent_of_the_mean_size": 11.1, "mean_absolute_difference_in_changes_between_members_as_percent_of_their_mean_size": 30.7}}}, {"quantity": "barrier for hopping, in the easiest direction, in eV", "methods_and_checks": ["Plane-wave PAW in the DFT code. Sites and paths were searched on a learned potential that was corrected to each member's first method, and were converged in every semilocal one, while any hybrid's values are single points. A barrier for hopping is the highest saddle on the lowest route that was found from the adatom's lowest site to a copy of it, less that site's energy. On flat faces, mostly of metals, r²SCAN+rVV10's barriers have a median error of 26% against 87 measurements, which misses our mark of 20%."], "members": [{"member": "Nb(100)", "r²SCAN+rVV10": 0.269, "PBEsol": 0.239, "RPBE": 0.136}, {"member": "Mo(100)", "note": "Its own record lists a doubt.", "PBEsol": 0.209, "r²SCAN+rVV10": 0.173}, {"member": "W(100)", "note": "Its own record lists a doubt.", "r²SCAN+rVV10": 0.112, "PBEsol": 0.132, "RPBE": 0.182}]}]}